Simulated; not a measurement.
{"material": "amorphous Y₀.₉La₀.₁O₁.₂₉N₀.₁₄ on SiGe", "family": "amorphous insulators on silicon, germanium and other cubic channels", "design": {"channel": "SiGe", "host": "Y", "guest": "La", "share": 0.1, "nitrogen": 0.1}, "what": "one periodic stack of partly crystallised Y₀.₉La₀.₁O₁.₂₉N₀.₁₄ and SiGe(001), with two interfaces", "formula": "La5Y43Ge44N8O76Si44", "method": "A stack is periodic, with two abrupt interfaces on SiGe(001), and has no native oxide, interlayer, hydrogen or fixed charge. The insulator has just enough extra anions to take the electrons of the faces' cut bonds. The channel is an unstrained, ordered cell of eight atoms, and not a random alloy. The insulator was melted and quenched between the faces by the learned potential PET-MAD, with every mass set to 25 u, under restraints that keep the channel whole, its back bonds free of anions, the anions apart and the film unpolarised. Then r²SCAN relaxed it for up to about eight steps at one k-point, with the channel's inner planes held, and lined up the two sides by the potentials at their atoms. The insulator's edges are medians over 6 cells of the glass alone, which PET-MAD quenched and r²SCAN relaxed. They are from PBE0 with 1/ε∞ of exact exchange, in one snapshot of PET-MAD's zero-point and 300 K vibrations. The channel's edges are HSE06's at r²SCAN's lattice, with the valence edge raised as spin–orbit coupling raises r²SCAN's. The code is our DFT code, but for the channel's lattice and spin–orbit shift and the glass's ε∞, which are VASP's.", "check_against_measurements": {"summary": "This method failed its check, against internal photoemission from one group on 12 channels and photoemission from seven groups on silicon. Between channels, a change in the insulator's conduction edge over the channel's valence edge was 0.68 eV off (root mean square), where 0.5 was allowed and predicting no change gives 0.70. A change of insulator was 0.69 eV off for electrons, against 0.64, and 0.87 for holes, against 0.92. Without silica, both were about twice as far off as predicting no change. Against internal photoemission, the conduction edges of insulators other than silica lay 0.5 eV too low on silicon, on average, and 0.5 eV too high on germanium. Barriers for holes were 0.7 eV too high on average, and Al₂O₃'s and HfO₂'s on silicon 0.9 to 2.3 eV too high. Nine of the alloy channels weren't compared, SiGe among them. The channel's gap, which the barrier for electrons subtracts, is unchecked, as are the density, the permittivity and the bonds.", "properties": {}}, "caveats": ["The potential feels no long-range field, and it sets where the ions near the interface end up, and so the interface's dipole. Melting eight pairs again in r²SCAN moved their mean barriers by up to 0.7 eV, and the standard errors leave that out.", "A stack has a gap if r²SCAN gives it over 0.3 eV at its one k-point. The others are averaged in, and the mean is unsound if they are the majority.", "By our own rule, a cell is partly crystallised if its cations' strongest Bragg peak is over half a perfect crystal's. Glassy ones have 0.15 to 0.4 of it, and some lie between.", "The hybrid's gaps of these glasses can miss those of real films by about 2 eV either way. Silica's is 9.9 eV against a measured 8.9 (Afanas'ev and Stesmans, 2000)."], "this_stack": {"electron_barrier_ev": 1.898, "hole_barrier_ev": 1.537, "r2scan_gap_at_one_k_point_ev": 1.154}, "mean_of_all_stacks": {"electron_barrier_ev": 1.751, "hole_barrier_ev": 1.691, "percent_with_a_gap": 80.0}, "partly_crystallised": true, "strongest_bragg_peak_of_the_cations": 0.593, "mean_atom_of_the_channel_faces": {"bonds_to_insulator_anions": 2.0, "bonds_to_insulator_cations": 0.0, "bonds_along_the_face": 0.0, "share_with_under_four_bonds": 0.0}, "largest_force_left_ev_angstrom": 0.482, "quench_ps": 13.8, "structure_from_learned_potential": {"lattice_angstrom": [[11.106, 0.0, 0.0], [0.0, 11.106, 0.0], [0.0, 0.0, 32.535]], "sites_fractional": [["Si", 0.9908, 0.9856, 0.4264], ["Ge", 0.2648, 0.2822, 0.4375], ["Si", 0.0183, 0.524, 0.4251], ["Ge", 0.2322, 0.7267, 0.4195], ["Si", 0.5332, 0.0159, 0.4317], ["Ge", 0.7303, 0.2344, 0.4196], ["Si", 0.4847, 0.4793, 0.4251], ["Ge", 0.7753, 0.7785, 0.4281], ["Si", 0.1225, 0.376, 0.387], ["Ge", 0.3773, 0.124, 0.3927], ["Si", 0.1173, 0.8747, 0.3824], ["Ge", 0.3805, 0.6157, 0.381], ["Si", 0.6137, 0.3734, 0.3805], ["Ge", 0.8823, 0.1197, 0.3831], ["Si", 0.6234, 0.8788, 0.3851], ["Ge", 0.8788, 0.6294, 0.3835], ["Si", 0.0054, 0.2499, 0.3427], ["Ge", 0.2495, 0.004, 0.3443], ["Si", 0.0017, 0.7501, 0.3399], ["Ge", 0.2442, 0.4958, 0.3407], ["Si", 0.4943, 0.2432, 0.342], ["Ge", 0.7476, 0.0006, 0.3409], ["Si", 0.505, 0.7492, 0.3421], ["Ge", 0.7459, 0.5017, 0.3417], ["Si", 0.1223, 0.125, 0.2987], ["Ge", 0.3778, 0.375, 0.2987], ["Si", 0.1223, 0.625, 0.2987], ["Ge", 0.3778, 0.875, 0.2987], ["Si", 0.6223, 0.125, 0.2987], ["Ge", 0.8778, 0.375, 0.2987], ["Si", 0.6223, 0.625, 0.2987], ["Ge", 0.8778, 0.875, 0.2987], ["Si", 0.0027, 0.0, 0.256], ["Ge", 0.2472, 0.25, 0.256], ["Si", 0.0027, 0.5, 0.256], ["Ge", 0.2472, 0.75, 0.256], ["Si", 0.5027, 0.0, 0.256], ["Ge", 0.7472, 0.25, 0.256], ["Si", 0.5027, 0.5, 0.256], ["Ge", 0.7472, 0.75, 0.256], ["Si", 0.1223, 0.375, 0.2133], ["Ge", 0.3778, 0.125, 0.2133], ["Si", 0.1223, 0.875, 0.2133], ["Ge", 0.3778, 0.625, 0.2133], ["Si", 0.6223, 0.375, 0.2133], ["Ge", 0.8778, 0.125, 0.2133], ["Si", 0.6223, 0.875, 0.2133], ["Ge", 0.8778, 0.625, 0.2133], ["Si", 0.0027, 0.25, 0.1707], ["Ge", 0.2472, 0.0, 0.1707], ["Si", 0.0027, 0.75, 0.1707], ["Ge", 0.2472, 0.5, 0.1707], ["Si", 0.5027, 0.25, 0.1707], ["Ge", 0.7472, 0.0, 0.1707], ["Si", 0.5027, 0.75, 0.1707], ["Ge", 0.7472, 0.5, 0.1707], ["Si", 0.1223, 0.125, 0.128], ["Ge", 0.3778, 0.375, 0.128], ["Si", 0.1223, 0.625, 0.128], ["Ge", 0.3778, 0.875, 0.128], ["Si", 0.6223, 0.125, 0.128], ["Ge", 0.8778, 0.375, 0.128], ["Si", 0.6223, 0.625, 0.128], ["Ge", 0.8778, 0.875, 0.128], ["Si", 0.003, 0.0018, 0.0842], ["Ge", 0.2474, 0.2497, 0.0835], ["Si", 0.002, 0.5031, 0.0866], ["Ge", 0.2514, 0.7458, 0.0854], ["Si", 0.5022, 0.0035, 0.0837], ["Ge", 0.7502, 0.247, 0.0849], ["Si", 0.5036, 0.5021, 0.0839], ["Ge", 0.7458, 0.752, 0.0829], ["Si", 0.1135, 0.3758, 0.0436], ["Ge", 0.387, 0.1371, 0.0389], ["Si", 0.1295, 0.8758, 0.0441], ["Ge", 0.378, 0.6239, 0.0396], ["Si", 0.6346, 0.3831, 0.0432], ["Ge", 0.8794, 0.1236, 0.0398], ["Si", 0.6175, 0.8772, 0.0393], ["Ge", 0.8952, 0.6377, 0.0427], ["Si", 0.9797, 0.274, 0.9988], ["Ge", 0.2631, 0.9891, 0.9998], ["Si", 0.038, 0.7402, 0.9984], ["Ge", 0.2248, 0.509, 0.9994], ["Si", 0.5362, 0.2523, 0.998], ["Ge", 0.7407, 0.0081, 0.9936], ["Si", 0.4747, 0.7721, 0.9972], ["Ge", 0.784, 0.4963, 0.0019], ["Y", 0.6401, 0.4677, 0.5975], ["Y", 0.5093, 0.6486, 0.6705], ["La", 0.5007, 0.0222, 0.8362], ["O", 0.1447, 0.2437, 0.7873], ["O", 0.0869, 0.9101, 0.5381], ["O", 0.5237, 0.6433, 0.7391], ["O", 0.9572, 0.3033, 0.5364], ["O", 0.9507, 0.4848, 0.4667], ["O", 0.3776, 0.8032, 0.6762], ["O", 0.668, 0.6133, 0.8792], ["N", 0.5054, 0.3026, 0.9505], ["N", 0.4198, 0.3824, 0.7478], ["O", 0.0514, 0.1527, 0.6061], ["Y", 0.6286, 0.1578, 0.9191], ["Y", 0.9425, 0.3281, 0.6065], ["La", 0.3871, 0.8934, 0.7386], ["Y", 0.1029, 0.4224, 0.8122], ["O", 0.5036, 0.9451, 0.4743], ["O", 0.5568, 0.5607, 0.4587], ["O", 0.043, 0.9088, 0.8773], ["Y", 0.9423, 0.9841, 0.611], ["O", 0.01, 0.6848, 0.8148], ["Y", 0.6127, 0.1177, 0.7386], ["O", 0.0673, 0.9757, 0.7961], ["Y", 0.9863, 0.0189, 0.9283], ["O", 0.7067, 0.2808, 0.7562], ["O", 0.7733, 0.9969, 0.6418], ["O", 0.2423, 0.2758, 0.6785], ["Y", 0.524, 0.6678, 0.8347], ["O", 0.909, 0.4092, 0.833], ["O", 0.7637, 0.3102, 0.4654], ["O", 0.3068, 0.128, 0.5624], ["O", 0.4371, 0.3839, 0.5973], ["O", 0.7358, 0.7276, 0.4792], ["Y", 0.9475, 0.3435, 0.9043], ["Y", 0.8081, 0.5945, 0.8311], ["Y", 0.0001, 0.6662, 0.7473], ["O", 0.0618, 0.061, 0.4598], ["O", 0.5519, 0.1765, 0.5368], ["O", 0.6973, 0.7462, 0.8066], ["O", 0.7207, 0.0524, 0.8057], ["Y", 0.058, 0.9565, 0.7287], ["N", 0.7697, 0.989, 0.9383], ["O", 0.1295, 0.5045, 0.7469], ["O", 0.3169, 0.5411, 0.6692], ["O", 0.9893, 0.8148, 0.9588], ["Y", 0.2903, 0.2147, 0.7448], ["O", 0.8324, 0.5211, 0.6095], ["O", 0.3623, 0.7449, 0.7942], ["O", 0.8898, 0.381, 0.9796], ["O", 0.2628, 0.4277, 0.9547], ["Y", 0.2078, 0.7518, 0.5325], ["Y", 0.2055, 0.0993, 0.6456], ["O", 0.5633, 0.9628, 0.5957], ["N", 0.1035, 0.4587, 0.5961], ["O", 0.3675, 0.8685, 0.9819], ["O", 0.1608, 0.7894, 0.7356], ["O", 0.3, 0.7654, 0.4664], ["O", 0.9726, 0.1595, 0.8761], ["O", 0.4518, 0.5058, 0.8778], ["O", 0.0219, 0.6313, 0.6729], ["O", 0.1255, 0.6331, 0.9783], ["Y", 0.1467, 0.1149, 0.8408], ["O", 0.0302, 0.2151, 0.9564], ["O", 0.8954, 0.8445, 0.7475], ["O", 0.6826, 0.4299, 0.5329], ["O", 0.0184, 0.6585, 0.5318], ["O", 0.396, 0.382, 0.4475], ["Y", 0.3967, 0.2914, 0.5394], ["Y", 0.0307, 0.713, 0.8995], ["Y", 0.814, 0.5272, 0.6778], ["Y", 0.6859, 0.8155, 0.6158], ["O", 0.0585, 0.5101, 0.889], ["O", 0.7473, 0.2632, 0.5962], ["Y", 0.4402, 0.3543, 0.6728], ["O", 0.5615, 0.2215, 0.8529], ["Y", 0.4867, 0.7467, 0.4862], ["O", 0.1908, 0.7101, 0.5996], ["O", 0.9452, 0.3762, 0.6724], ["N", 0.6136, 0.4625, 0.6715], ["N", 0.2594, 0.2943, 0.8706], ["O", 0.7053, 0.7185, 0.6734], ["O", 0.8518, 0.7512, 0.877], ["O", 0.87, 0.0433, 0.5394], ["O", 0.4406, 0.1021, 0.7702], ["O", 0.2683, 0.5457, 0.5311], ["O", 0.7375, 0.5678, 0.9566], ["Y", 0.2906, 0.5354, 0.5972], ["O", 0.5288, 0.7201, 0.9555], ["Y", 0.6174, 0.4566, 0.7479], ["Y", 0.6897, 0.7718, 0.9173], ["O", 0.5892, 0.9251, 0.7298], ["Y", 0.0868, 0.4634, 0.5231], ["La", 0.8756, 0.904, 0.8225], ["O", 0.6344, 0.1176, 0.4412], ["Y", 0.6379, 0.1221, 0.625], ["N", 0.2953, 0.9728, 0.8469], ["La", 0.0865, 0.1273, 0.5286], ["Y", 0.7487, 0.5061, 0.481], ["Y", 0.1893, 0.7669, 0.6645], ["Y", 0.6099, 0.4637, 0.9173], ["O", 0.4025, 0.8089, 0.5384], ["O", 0.2385, 0.0456, 0.7139], ["O", 0.6203, 0.4742, 0.8143], ["O", 0.1262, 0.6159, 0.4388], ["Y", 0.259, 0.5135, 0.8929], ["O", 0.894, 0.8854, 0.4473], ["O", 0.2217, 0.2838, 0.4911], ["Y", 0.9904, 0.639, 0.6005], ["O", 0.7479, 0.3211, 0.9016], ["Y", 0.1918, 0.8169, 0.8227], ["Y", 0.3487, 0.8891, 0.908], ["Y", 0.3194, 0.2212, 0.9298], ["La", 0.7583, 0.259, 0.8232], ["Y", 0.4303, 0.3622, 0.8305], ["O", 0.2808, 0.5081, 0.8182], ["O", 0.812, 0.5808, 0.7455], ["Y", 0.706, 0.772, 0.7397], ["O", 0.5653, 0.6523, 0.6036], ["N", 0.086, 0.9394, 0.6564], ["Y", 0.4527, 0.0004, 0.545], ["O", 0.2325, 0.7241, 0.8853], ["O", 0.5293, 0.1745, 0.6777], ["O", 0.6338, 0.1397, 0.9895], ["O", 0.5291, 0.8316, 0.8761], ["O", 0.8631, 0.8054, 0.5853], ["Y", 0.1225, 0.4437, 0.6802], ["Y", 0.758, 0.2246, 0.5294], ["Y", 0.9105, 0.8486, 0.5211], ["O", 0.2121, 0.027, 0.9484], ["O", 0.4539, 0.0673, 0.9117], ["Y", 0.327, 0.5669, 0.7555]]}, "structure_after_r2scan": {"lattice_angstrom": [[11.106, 0.0, 0.0], [0.0, 11.106, 0.0], [0.0, 0.0, 32.535]], "sites_fractional": [["Si", 0.9874, 0.9864, 0.4259], ["Ge", 0.2657, 0.2834, 0.437], ["Si", 0.0157, 0.5264, 0.425], ["Ge", 0.2283, 0.7267, 0.4188], ["Si", 0.5321, 0.0176, 0.4319], ["Ge", 0.7265, 0.2351, 0.42], ["Si", 0.4826, 0.4805, 0.4249], ["Ge", 0.7732, 0.7792, 0.4282], ["Si", 0.1207, 0.3763, 0.3877], ["Ge", 0.3754, 0.1252, 0.3935], ["Si", 0.1156, 0.8748, 0.3825], ["Ge", 0.3779, 0.6171, 0.381], ["Si", 0.6119, 0.3726, 0.3805], ["Ge", 0.8792, 0.1225, 0.3835], ["Si", 0.6224, 0.8793, 0.3854], ["Ge", 0.8761, 0.6306, 0.3835], ["Si", 0.0045, 0.2499, 0.3425], ["Ge", 0.2494, 0.0032, 0.3441], ["Si", 0.0007, 0.7503, 0.3396], ["Ge", 0.2429, 0.4942, 0.3406], ["Si", 0.4926, 0.2427, 0.3418], ["Ge", 0.7474, 0.0006, 0.3408], ["Si", 0.5042, 0.7493, 0.3419], ["Ge", 0.745, 0.5003, 0.3416], ["Si", 0.1223, 0.125, 0.2987], ["Ge", 0.3778, 0.375, 0.2987], ["Si", 0.1223, 0.625, 0.2987], ["Ge", 0.3778, 0.875, 0.2987], ["Si", 0.6223, 0.125, 0.2987], ["Ge", 0.8778, 0.375, 0.2987], ["Si", 0.6223, 0.625, 0.2987], ["Ge", 0.8778, 0.875, 0.2987], ["Si", 0.0027, 0.0, 0.256], ["Ge", 0.2472, 0.25, 0.256], ["Si", 0.0027, 0.5, 0.256], ["Ge", 0.2472, 0.75, 0.256], ["Si", 0.5027, 0.0, 0.256], ["Ge", 0.7472, 0.25, 0.256], ["Si", 0.5027, 0.5, 0.256], ["Ge", 0.7472, 0.75, 0.256], ["Si", 0.1223, 0.375, 0.2133], ["Ge", 0.3778, 0.125, 0.2133], ["Si", 0.1223, 0.875, 0.2133], ["Ge", 0.3778, 0.625, 0.2133], ["Si", 0.6223, 0.375, 0.2133], ["Ge", 0.8778, 0.125, 0.2133], ["Si", 0.6223, 0.875, 0.2133], ["Ge", 0.8778, 0.625, 0.2133], ["Si", 0.0027, 0.25, 0.1707], ["Ge", 0.2472, 0.0, 0.1707], ["Si", 0.0027, 0.75, 0.1707], ["Ge", 0.2472, 0.5, 0.1707], ["Si", 0.5027, 0.25, 0.1707], ["Ge", 0.7472, 0.0, 0.1707], ["Si", 0.5027, 0.75, 0.1707], ["Ge", 0.7472, 0.5, 0.1707], ["Si", 0.1223, 0.125, 0.128], ["Ge", 0.3778, 0.375, 0.128], ["Si", 0.1223, 0.625, 0.128], ["Ge", 0.3778, 0.875, 0.128], ["Si", 0.6223, 0.125, 0.128], ["Ge", 0.8778, 0.375, 0.128], ["Si", 0.6223, 0.625, 0.128], ["Ge", 0.8778, 0.875, 0.128], ["Si", 0.0028, 0.0016, 0.0855], ["Ge", 0.2479, 0.2493, 0.0834], ["Si", 0.0008, 0.5021, 0.086], ["Ge", 0.2529, 0.7453, 0.0861], ["Si", 0.5021, 0.004, 0.084], ["Ge", 0.7491, 0.2464, 0.0854], ["Si", 0.5039, 0.4999, 0.084], ["Ge", 0.746, 0.7502, 0.084], ["Si", 0.114, 0.3739, 0.043], ["Ge", 0.3874, 0.1362, 0.0382], ["Si", 0.1269, 0.8743, 0.0459], ["Ge", 0.3797, 0.6232, 0.0402], ["Si", 0.6282, 0.3745, 0.0426], ["Ge", 0.8794, 0.1221, 0.0415], ["Si", 0.621, 0.8772, 0.0411], ["Ge", 0.8859, 0.6319, 0.0417], ["Si", 0.9749, 0.2718, 0.9996], ["Ge", 0.2608, 0.9866, 0.0021], ["Si", 0.0347, 0.7373, 0.0015], ["Ge", 0.2273, 0.5099, 0.0007], ["Si", 0.5419, 0.2386, 0.9953], ["Ge", 0.7492, 0.0, 0.9956], ["Si", 0.4759, 0.7763, 0.0001], ["Ge", 0.7717, 0.4878, 0.0011], ["Y", 0.6329, 0.4694, 0.5963], ["Y", 0.5036, 0.6488, 0.6714], ["La", 0.5063, 0.0045, 0.8335], ["O", 0.1317, 0.251, 0.7879], ["O", 0.082, 0.9108, 0.5358], ["O", 0.5229, 0.6355, 0.7418], ["O", 0.9509, 0.3045, 0.5358], ["O", 0.9475, 0.4855, 0.4664], ["O", 0.372, 0.8028, 0.6805], ["O", 0.666, 0.5921, 0.8771], ["N", 0.5116, 0.28, 0.9472], ["N", 0.4192, 0.3744, 0.7415], ["O", 0.0412, 0.1559, 0.6057], ["Y", 0.652, 0.1287, 0.9166], ["Y", 0.9339, 0.3316, 0.6054], ["La", 0.3635, 0.892, 0.7424], ["Y", 0.0876, 0.4396, 0.8088], ["O", 0.4983, 0.9484, 0.4746], ["O", 0.5547, 0.5612, 0.4588], ["O", 0.0443, 0.8781, 0.8785], ["Y", 0.9291, 0.989, 0.6119], ["O", 0.0065, 0.641, 0.8096], ["Y", 0.5594, 0.1342, 0.7327], ["O", 0.0786, 0.9633, 0.797], ["Y", 0.0002, 0.0057, 0.9285], ["O", 0.6866, 0.2571, 0.7538], ["O", 0.7552, 0.9989, 0.6397], ["O", 0.2289, 0.2807, 0.6747], ["Y", 0.5264, 0.6471, 0.8307], ["O", 0.9062, 0.3913, 0.8338], ["O", 0.7597, 0.3127, 0.4654], ["O", 0.2986, 0.1244, 0.5663], ["O", 0.4305, 0.3884, 0.5951], ["O", 0.7325, 0.7301, 0.4793], ["Y", 0.9572, 0.3232, 0.9009], ["Y", 0.8102, 0.5781, 0.8289], ["Y", 0.9941, 0.6662, 0.7433], ["O", 0.0565, 0.0607, 0.4599], ["O", 0.547, 0.1705, 0.5428], ["O", 0.7018, 0.7361, 0.8071], ["O", 0.7336, 0.0365, 0.8315], ["Y", 0.0496, 0.9578, 0.729], ["N", 0.7866, 0.9782, 0.9418], ["O", 0.1282, 0.5045, 0.742], ["O", 0.3131, 0.5428, 0.6663], ["O", 0.9913, 0.8079, 0.9608], ["Y", 0.2635, 0.227, 0.7416], ["O", 0.8252, 0.527, 0.6073], ["O", 0.3524, 0.7373, 0.7938], ["O", 0.8838, 0.3777, 0.9813], ["O", 0.275, 0.4426, 0.9557], ["Y", 0.2004, 0.7511, 0.5294], ["Y", 0.1982, 0.1037, 0.6429], ["O", 0.5517, 0.9547, 0.594], ["N", 0.0986, 0.4641, 0.5959], ["O", 0.3635, 0.8662, 0.986], ["O", 0.152, 0.7911, 0.7317], ["O", 0.2949, 0.7708, 0.4653], ["O", 0.9968, 0.1402, 0.8771], ["O", 0.4556, 0.4831, 0.8705], ["O", 0.0154, 0.6374, 0.6701], ["O", 0.1219, 0.6303, 0.9821], ["Y", 0.1589, 0.115, 0.838], ["O", 0.0208, 0.2061, 0.9582], ["O", 0.8892, 0.8442, 0.7493], ["O", 0.6778, 0.4291, 0.5321], ["O", 0.0106, 0.6605, 0.5305], ["O", 0.3937, 0.3845, 0.4479], ["Y", 0.3905, 0.2848, 0.5407], ["Y", 0.038, 0.6916, 0.9048], ["Y", 0.8062, 0.5337, 0.6753], ["Y", 0.6772, 0.8158, 0.6151], ["O", 0.066, 0.4919, 0.888], ["O", 0.742, 0.2654, 0.5954], ["Y", 0.4271, 0.3587, 0.6689], ["O", 0.5582, 0.2151, 0.8544], ["Y", 0.4823, 0.7476, 0.4834], ["O", 0.1863, 0.7152, 0.5974], ["O", 0.9361, 0.3826, 0.6709], ["N", 0.6087, 0.4624, 0.67], ["N", 0.2726, 0.2732, 0.8701], ["O", 0.691, 0.729, 0.6749], ["O", 0.8597, 0.7211, 0.8789], ["O", 0.8642, 0.0451, 0.5398], ["O", 0.4083, 0.1285, 0.7777], ["O", 0.2584, 0.5473, 0.5289], ["O", 0.714, 0.5483, 0.9554], ["Y", 0.2879, 0.543, 0.5945], ["O", 0.5247, 0.7391, 0.9556], ["Y", 0.6164, 0.4475, 0.7447], ["Y", 0.6903, 0.7418, 0.9157], ["O", 0.5718, 0.94, 0.748], ["Y", 0.0789, 0.4664, 0.5228], ["La", 0.8788, 0.8892, 0.8272], ["O", 0.6344, 0.1174, 0.4434], ["Y", 0.6217, 0.1234, 0.6187], ["N", 0.3026, 0.9618, 0.853], ["La", 0.0794, 0.1259, 0.5288], ["Y", 0.7462, 0.5082, 0.481], ["Y", 0.1834, 0.7731, 0.6625], ["Y", 0.6104, 0.4285, 0.9087], ["O", 0.3987, 0.802, 0.5368], ["O", 0.2284, 0.0511, 0.7141], ["O", 0.6399, 0.4578, 0.8109], ["O", 0.123, 0.6178, 0.4399], ["Y", 0.2673, 0.4881, 0.8906], ["O", 0.8903, 0.887, 0.447], ["O", 0.2264, 0.2733, 0.4907], ["Y", 0.9849, 0.6444, 0.5989], ["O", 0.7604, 0.295, 0.8996], ["Y", 0.1937, 0.8137, 0.8298], ["Y", 0.3736, 0.857, 0.9105], ["Y", 0.3455, 0.1779, 0.923], ["La", 0.752, 0.249, 0.8215], ["Y", 0.4199, 0.3315, 0.8246], ["O", 0.2789, 0.4895, 0.8143], ["O", 0.8066, 0.5807, 0.742], ["Y", 0.6963, 0.7772, 0.7421], ["O", 0.5564, 0.652, 0.6048], ["N", 0.0769, 0.9431, 0.6561], ["Y", 0.4408, 0.9941, 0.5447], ["O", 0.2387, 0.7041, 0.8882], ["O", 0.5007, 0.1702, 0.6695], ["O", 0.6426, 0.1299, 0.9893], ["O", 0.5323, 0.8047, 0.873], ["O", 0.8572, 0.809, 0.5853], ["Y", 0.1153, 0.4506, 0.6748], ["Y", 0.7546, 0.2265, 0.5288], ["Y", 0.9036, 0.8513, 0.5207], ["O", 0.215, 0.0226, 0.9506], ["O", 0.4805, 0.0325, 0.9115], ["Y", 0.3224, 0.5612, 0.754]]}, "definitions": "The barrier for holes is the channel's valence edge less the insulator's, and that for electrons is the insulator's conduction edge less the channel's. By our own rule, the glass's valence edge passes over one filled level for every 20 anions, which in oxides usually puts it 0.2 to 0.7 eV under the highest, and with nitrogen can put it further. Its conduction edge passes over up to as many empty levels that are spread over fewer than ten atoms.", "run_times": ["r²SCAN and HSE06 on the channel's crystal in our DFT code (8 atoms): 40 s on 16 vCPUs (AMD EPYC).", "melt, quench and vibrations of the glass with PET-MAD, 6 runs (97 atoms): 1,808 to 3,232 s each on 4 vCPUs (AMD EPYC).", "r²SCAN relaxation of the glass in our DFT code, 6 runs (97 atoms): 162 to 322 s each on 16 vCPUs (AMD EPYC, Intel Xeon).", "levels of the glass in our DFT code, once with HSE06 and twice with dielectric-dependent PBE0, 6 runs (97 atoms): 227 to 491 s each on 16 vCPUs (AMD EPYC, Intel Xeon).", "melt and quench of the insulator on the channel with PET-MAD, 10 runs (220 atoms): 570 to 2,339 s each on 16 vCPUs (AMD EPYC, Intel Xeon).", "r²SCAN relaxation of the stack in our DFT code, 10 runs (220 atoms): 205 to 531 s each on 16 vCPUs (AMD EPYC, Intel Xeon)."]}